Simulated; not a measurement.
{"formula": "C15H16ClNO2S", "space_group": "P-1", "property": "refractive index and optical absorption", "method": {"name": "r²SCAN+rVV10 by independent particles, moved to HSE06's gap, without excitons, local fields, phonons or spin–orbit coupling", "program": "dft", "known_error": "In our tests on three crystals of molecules or rare-gas atoms the refractive index was 6 to 9% too high, partly because their relaxed cells are denser than the measured ones."}, "notes": ["Local fields, which are strong in a molecule or a molecular ion, would lower the index most along its bonds, and can halve the birefringence, though they hardly changed a carbonate's.", "The onsets rest on HSE06's gap, which is too narrow in such crystals, and leave out excitons, which lower a real edge and so take back much of that error, or reverse it. In our two tests, that gap lay 0.3 and 0.4 eV above the measured edge of absorption.", "Coordinates of k are in the reciprocal axes of the conventional cell.", "The remaining notes are on the crystal's structure and ground state.", "In a crystal of molecules, the gap in r²SCAN+rVV10 was typically 35 to 45% narrower than by G₀W₀ in our tests."], "structure": {"cell": {"a": 8.086, "b": 8.218, "c": 10.811, "alpha": 90, "beta": 94.96, "gamma": 110.33}, "sites": [["C", "2i", 0.0106, 0.3809, 0.2908], ["C", "2i", 0.0811, 0.3441, 0.6213], ["C", "2i", 0.1112, 0.7905, 0.0695], ["C", "2i", 0.0969, 0.6682, 0.382], ["C", "2i", 0.1344, 0.2061, 0.5645], ["C", "2i", 0.1648, 0.6295, 0.719], ["C", "2i", 0.1447, 0.5293, 0.3422], ["C", "2i", 0.2104, 0.4941, 0.6741], ["C", "2i", 0.3027, 0.8202, 0.1066], ["C", "2i", 0.332, 0.1303, 0.8413], ["C", "2i", 0.3321, 0.5321, 0.3552], ["C", "2i", 0.3928, 0.7545, 0.027], ["C", "2i", 0.4009, 0.9098, 0.2152], ["C", "2i", 0.4204, 0.0682, 0.7593], ["C", "2i", 0.4287, 0.2199, 0.948], ["H", "2i", 0.0262, 0.7266, 0.1412], ["H", "2i", 0.0741, 0.1754, 0.4692], ["H", "2i", 0.0459, 0.2724, 0.2601], ["H", "2i", 0.0679, 0.7097, -0.0154], ["H", "2i", 0.0907, 0.9134, 0.0527], ["H", "2i", 0.091, 0.0852, 0.6138], ["H", "2i", 0.2678, 0.7457, 0.7581], ["H", "2i", 0.1928, 0.1119, 0.822], ["H", "2i", 0.2776, 0.2499, 0.563], ["H", "2i", 0.3486, 0.5061, 0.6777], ["H", "2i", 0.3213, 0.6807, 0.9442], ["H", "2i", 0.3346, 0.8169, 0.485], ["H", "2i", 0.3324, 0.3995, 0.3582], ["H", "2i", 0.3501, 0.0031, 0.6732], ["H", "2i", 0.4037, 0.5932, 0.2765], ["H", "2i", 0.4074, 0.6022, 0.4395], ["O", "2i", 0.154, 0.0237, 0.2755], ["O", "2i", 0.4429, 0.122, 0.4041], ["N", "2i", 0.2304, 0.8277, 0.4294], ["S", "2i", 0.3035, 0.9866, 0.3323], ["Cl", "2i", 0.3269, 0.3031, 0.0533]], "relaxed_in": "r²SCAN+rVV10", "starting_structure": "a measured one from the Crystallography Open Database"}, "values": {"refractive_index_at_long_wavelengths": 1.79, "electronic_permittivity": 3.2, "refractive_index_at_589_nm": 1.83, "refractive_index_at_589_nm_by_polarisation": {"at 44° from c": 1.63, "at 58° from c": 1.89, "at 29° from a": 1.96}, "birefringence_at_long_wavelengths": 0.293, "birefringence_at_589_nm": 0.331, "abbe_number": 24, "onset_of_direct_absorption_at_1_per_μm_eV": 4.46, "onset_above_band_gap_eV": 0.01, "onset_of_direct_absorption_at_10_per_μm_eV": 4.61, "direct_absorption_at_589_nm_per_μm": 0, "efficiency_of_an_ideal_solar_cell_0.5_μm_thick_by_direct_absorption_percent": 0.0}, "ground_state": {"method": "r²SCAN+rVV10", "program": "dft", "energy_above_hull_meV_per_atom": 207, "magnetic_order": "none"}, "notes_on_the_results": {"notes": ["Every transition is moved up by 0.79 eV, which makes the least direct gap 4.46 eV, as in HSE06. That is also its band gap, to within 0.02 eV.", "The transition across r²SCAN+rVV10's least direct gap, at the zone-boundary point k = (−0.5, 0.5, 0.5), is weak: its Kane energy 2|p|²/m is 0.41 eV, as a mean over polarisations. The first transition at that point whose mean Kane energy is 1 eV or more lies 0.63 eV higher.", "Some polarisation reaches 1 per μm at 4.46 eV, and at 4.70 eV all of them do, a spread of 0.24 eV. The first polarisation lies at 50° from a and the last at 50° from c, 81° apart.", "Up to 11 eV, the mean ε₂, smoothed by 0.1 eV, has a peak of 7.2 at 5.7 eV.", "The remaining notes are on the crystal's structure and ground state.", "Its volume ends 8% smaller than in the measured structure from which it began. The calculation leaves out thermal and zero-point expansion."]}, "run_times": {"this_property": ["HSE06 single point with band energies (72 atoms, 8 k-points, bands at 5 k-points): 40 s on 32 vCPUs (Intel Xeon).", "r²SCAN+rVV10 single point with independent-particle optics (72 atoms, 24 k-points, 273 bands, k·p interpolation between the k-points): 44 s on 16 vCPUs (AMD EPYC).", "r²SCAN+rVV10 single point with independent-particle optics (72 atoms, 24 k-points, 1 k-point for the optics, 106 empty bands): 44 s on 16 vCPUs (AMD EPYC).", "Together these used 45 vCPU-minutes."]}}